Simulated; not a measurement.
{"formula": "Ca3Fe2O5Cl2", "space_group": "I4/mmm", "property": "orbital make-up of the electronic states", "method": {"name": "r²SCAN+U+rVV10 (U = 2.5 eV on Fe), with Löwdin's projections of the states", "program": "our DFT code", "known_error": "In our tests on eleven compounds of Cr to Ni, VASP's U, which acts on other orbitals than our DFT code's, gave the d states 1 to 9 points more of the valence edge, in one made the lowest empty state another band's, and moved the d states' centre up by up to 0.4 eV and the anion's p down by up to 0.6 in the five where those were compared, while another choice of orbitals often changes a share by 10 to 60% of itself."}, "notes": ["Our DFT code projects the states on free atoms' orbitals, made orthogonal by Löwdin's method, and our own script averages over energy, so counts and shares are approximate.", "A shell's centre is the mean energy of the middle 80% of its filled states, over all its element's atoms, and its marks are the means around their 10% and 90% points. Its count includes its share of the bonds, so a formally empty shell has one too.", "What a shell has below the lowest energy that is counted, as in the 2s bands of N, O and F, is left out, so its count can be short.", "Energies are from the valence-band top, and states are counted down to −12 eV. A shell may have gaps between its marks, so its centre is a mean and needn't be a level. Weight in a distant band can pull a mark far out, and the centre too.", "The U lowers the filled states of the shell that it acts on and raises the empty ones, so these figures depend on its size.", "The shares of the highest filled and the lowest empty state are means over any states that are degenerate with them. Those within 0.3 eV can differ, since a flatter band nearby can outweigh that state.", "The rest of the states lies in shells that aren't named, such as most elements' outer s, or in no orbital, as between the atoms. Most metals' empty p shells aren't projected on, so their neighbours' counts and shares take in part of that weight.", "The empty d shell of Ca is projected on for the shares, and not for the counts.", "The d shell of Ca is wide enough to take in part of the neighbours' states, so its weight in the filled states can be too high.", "The remaining notes are on the crystal's structure and ground state.", "In our tests on oxides, the gap in r²SCAN with a U missed measured ones by 0.5 eV on average, and was about as often too wide as too narrow.", "r²SCAN+U+rVV10 can choose the wrong magnetic order, or give one to a crystal that really has none."], "values": {"filled_shells": {"Fe 3d": {"electrons_per_atom": 5.7, "centre_eV": -5.49, "lower_mark_eV": -6.8, "upper_mark_eV": -1.5}, "O 2p": {"electrons_per_atom": 5.3, "centre_eV": -2.83, "lower_mark_eV": -5.8, "upper_mark_eV": -1.1}, "Cl 3p": {"electrons_per_atom": 5.7, "centre_eV": -3.2, "lower_mark_eV": -4.5, "upper_mark_eV": -1.9}}, "shares_within_0.3_eV_of_the_valence_band_top_percent": {"O 2p": 67, "Fe 3d": 27, "Cl 3p": 1, "Ca 3d": 1, "the rest": 4}, "shares_within_0.3_eV_of_the_conduction_band_bottom_percent": {"Fe 3d": 85, "O 2p": 10, "Ca 3d": 3, "the rest": 2}, "shares_of_the_highest_filled_state_percent": {"O 2p": 70, "Fe 3d": 26, "Cl 3p": 1, "the rest": 3}, "shares_of_the_lowest_empty_state_percent": {"Fe 3d": 86, "O 2p": 8, "Ca 3d": 3, "the rest": 3}}, "structure": {"cell": {"a": 3.859, "c": 22.872}, "sites": [["Ca", "2a", 0, 0, 0], ["Ca", "4e", 0, 0, 0.1554], ["Fe", "4e", 0, 0, 0.4179], ["O", "2b", 0, 0, 0.5], ["O", "8g", 0, 0.5, 0.0932], ["Cl", "4e", 0, 0, 0.2948]], "relaxed_in": "r²SCAN+U+rVV10 (U = 2.5 eV on Fe)", "starting_structure": "a calculated one from the Materials Project"}, "ground_state": {"method": "r²SCAN+U+rVV10", "program": "our DFT code", "energy_above_hull_meV_per_atom": 16, "magnetic_order": "antiferromagnetic"}, "run_times": {"this_property": ["Our DFT code, r²SCAN+U+rVV10 single point with density of states, 2 runs (24 atoms, 5×5×5 k-mesh, 1,210-point k-mesh for the density of states, spin-polarised): 2.2 to 2.6 min each on 16 vCPUs (AMD EPYC).", "Of these, the runs added for the analysis of the shells (methods run: r²SCAN+U+rVV10) used 41 vCPU-minutes.", "Of these, the runs added for the analysis of the band edges (methods run: r²SCAN+U+rVV10) used 36 vCPU-minutes.", "A calculation may also rest on runs that weren't added for it."]}}